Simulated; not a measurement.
{"formula": "SrF2", "space_group": "Fm-3m", "property": "lattice thermal conductivity", "of": {"temperature_K": 300}, "method": {"name": "the phonons' Boltzmann equation with three-phonon, four-phonon and isotope scattering, and wave-like tunnelling between branches, on forces from r²SCAN", "program": "The DFT code, phono3py 4.13 and FourPhonon 1.3, with our own scripts for the force constants", "known_error": "In our test of r²SCAN near 300 K on 44 crystals that are bonded in three dimensions, it lay typically 13% above single crystals' measured values and 50% above polycrystals', and one in ten was off by a factor of 2."}, "notes": ["The conductivity is a mean over directions, for the perfect lattice as it is at 0 K, whether or not that survives to this temperature.", "The force constants were fitted to the forces in 70 randomly displaced supercells, with Born charges found by perturbation theory with r²SCAN.", "The strongest bonds set the cubic forces' share, which says little of a loosely held atom.", "The carriers' medians are weighted by the heat that each mode carries, and that of the free path needn't be the product of the other two. These medians follow whichever modes still carry the heat, so more scattering can raise them.", "Branches are counted from the lowest at each wavevector.", "The phonons' mesh has 4,913 wavevectors, and a listed mode's share of the heat is that of all its equivalent wavevectors together. The modes nearest Γ also stand for the longer waves that the mesh misses, so their shares, and those of the lowest frequencies, depend on the mesh.", "Tunnelling between branches is in the conductivity, and is left out of the shares of the heat and of the medians.", "The grains' walls are taken to scatter every phonon.", "Wavevectors q are in the reciprocal axes of the conventional cell.", "The remaining notes are on the crystal's structure and ground state.", "The gap of a halide in r²SCAN is typically 25 to 35% too narrow, by our tests."], "values": {"conductivity_W_per_m_K": 10, "isotopically_pure_conductivity_W_per_m_K": 10, "conductivity_in_100_nm_grains_W_per_m_K": 6.9, "frequency_below_which_heat_is_carried_in_100_nm_grains_cm-1": {"50%": 108, "90%": 237}, "percent_of_heat_by_the_lowest_three_branches_in_100_nm_grains": 75, "lattice_thermal_diffusivity_mm2_per_s": 4.4, "isochoric_heat_capacity_MJ_per_m3_K": 2.32, "heat_carriers": {"median_free_path_nm": 21, "median_speed_km_per_s": 2.8, "median_lifetime_ps": 7.3, "percent_of_heat_capacity_that_carries_half_the_heat": 2.3}, "frequency_below_which_heat_is_carried_cm-1": {"50%": 77, "90%": 225}, "percent_of_heat_by_frequency_cm-1": {"0 to 25": 10, "25 to 50": 23, "50 to 75": 15, "75 to 100": 12, "100 to 125": 11, "125 to 150": 6, "150 to 175": 4, "175 to 200": 2, "200 to 225": 6, "225 to 250": 6, "over 250": 4}, "percent_of_heat_by_branch": {"1": 22, "2": 32, "3": 29, "4": 3, "5": 5, "6": 6, "7 to 9": 3}, "modes_that_carry_the_most_heat": [{"branch": 3, "at": "q = (2/17, 0, 0)", "equivalent_wavevectors": 6, "frequency_cm-1": 37, "speed_km_per_s": 5.4, "lifetime_ps": 94, "percent_of_heat": 4.8}, {"branch": 2, "at": "q = (1/17, 1/17, 1/17)", "equivalent_wavevectors": 8, "frequency_cm-1": 17, "speed_km_per_s": 2.9, "lifetime_ps": 190, "percent_of_heat": 4.2}, {"branch": 1, "at": "q = (1/17, 1/17, 1/17)", "equivalent_wavevectors": 8, "frequency_cm-1": 17, "speed_km_per_s": 2.9, "lifetime_ps": 190, "percent_of_heat": 4.2}, {"branch": 3, "at": "q = (1/17, 1/17, 1/17)", "equivalent_wavevectors": 8, "frequency_cm-1": 31, "speed_km_per_s": 5.2, "lifetime_ps": 54, "percent_of_heat": 3.7}, {"branch": 2, "at": "q = (2/17, 2/17, 0)", "equivalent_wavevectors": 12, "frequency_cm-1": 29, "speed_km_per_s": 2.9, "lifetime_ps": 140, "percent_of_heat": 3.6}, {"branch": 3, "at": "q = (3/17, 1/17, 1/17)", "equivalent_wavevectors": 24, "frequency_cm-1": 59, "speed_km_per_s": 5.1, "lifetime_ps": 22, "percent_of_heat": 3.1}, {"branch": 3, "at": "q = (2/17, 2/17, 0)", "equivalent_wavevectors": 12, "frequency_cm-1": 50, "speed_km_per_s": 5.1, "lifetime_ps": 24, "percent_of_heat": 1.9}, {"branch": 2, "at": "q = (3/17, 3/17, 1/17)", "equivalent_wavevectors": 24, "frequency_cm-1": 43, "speed_km_per_s": 2.7, "lifetime_ps": 45, "percent_of_heat": 1.6}], "heat_capacity_weighted_anharmonic_linewidth_percent_of_frequency": 2.2, "cubic_forces_at_classical_thermal_displacements_percent_of_harmonic": 21, "four_phonon_percent_of_heat_carrying_phonons_scattering": 9, "tunnelling_percent_of_conductivity": 2}, "measured": ["The measured thermal conductivity of the lattice is 9.3 W/(m K), at 300 K, on a crystal (quoted by Karimov et al., 2019).", "Defects scatter too, so a real sample's value tends to lie below a perfect crystal's.", "Measured: thermal conductivity 0.1 W/(cm K), or 10 W/(m K).", "Measured: thermal conductivity 8 W/(m K) (295 K).", "Measured: thermal conductivity 0.1 W/(cm K)."], "structure": {"cell": {"a": 5.791}, "sites": [["Sr", "4a", 0, 0, 0], ["F", "8c", 0.25, 0.25, 0.25]], "relaxed_in": "r²SCAN", "starting_structure": "a calculated one from the Materials Project"}, "ground_state": {"method": "r²SCAN", "program": "dft", "energy_above_hull_meV_per_atom": 0, "magnetic_order": "none"}, "notes_on_the_results": {"notes": ["The conductivity would be 12% higher without four-phonon scattering, and 4% lower in the relaxation-time approximation.", "Our own correction for the longest sound waves, which phono3py's mesh samples poorly, gives 9% of the conductivity.", "Tunnelling isn't calculated again for the mean values without four-phonon scattering, with one isotope of each element and in grains, but is held at 0.25 W/(m K).", "By the fitted force constants, the lowest optical mode at Γ is 221 cm⁻¹, with 70% of its kinetic energy on F and 30% on Sr; and the lowest mode of the waves that double the cell, at L, is 94 cm⁻¹, moving the atoms mostly across the wavevector, with 86% of its kinetic energy on Sr and 14% on F.", "A separate calculation of its harmonic spectrum, by frozen waves, found no imaginary mode at its own wavevectors.", "The remaining notes are on the crystal's structure and ground state.", "The crystal's relaxation began in space group Pnma with 12 atoms in the primitive cell, and ended within 0.03 Å of the higher symmetry of space group Fm-3m."]}, "run_times": {"this_property": ["Drawing of randomly displaced supercells: 1 s on 4 vCPUs (Intel Xeon).", "r²SCAN single point, 74 runs: from 6 s (18 atoms, 2×2×2 k-mesh) to 21 s (30 atoms, 15 k-points) on 4 vCPUs (AMD EPYC), summing to 14 min.", "r²SCAN DFPT permittivity and Born charges with their ground state (3 atoms, 6×6×6 k-mesh, further k-points of its own for the field's response): 6 s on 4 vCPUs (AMD EPYC).", "phono3py and FourPhonon, phonon Boltzmann transport with three-phonon scattering and randomly sampled four-phonon processes, after a fit of force constants to given forces (3 atoms, 4,913 three-phonon q-points): 79 s on 16 vCPUs (AMD EPYC).", "Together these used 76 vCPU-minutes."]}}